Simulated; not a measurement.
{"formula": "Ho2CF2", "space_group": "P-3m1", "property": "large polarons", "method": {"name": "r²SCAN, by Fröhlich's model and Feynman's solution of it, from the band masses, the Born charges and the vibrations at Γ", "program": "our DFT code", "known_error": "In our tests on six simple semiconductors and halides, the electrons' coupling lay within 20% of the value that follows from measurements in five (listed by Devreese, arXiv:cond-mat/0004497) and was half of it in CuCl (whose measured phonon we took from memory), and holes, edges of d or f bands and compounds of Pb, Bi or Po weren't tested; none of those tests used our PAW files with 4f in the core."}, "notes": ["With 4f held in the core, the band edges are those of the other electrons, and the real crystal may have a 4f level between them.", "Masses are in electron masses, at the polar phonons' energy from each band edge, and α is the Fröhlich coupling. The model leaves out short-range forces, which can trap a carrier whatever its α.", "Here k is in the reciprocal vectors of the cell that is given.", "The remaining notes are on the crystal's structure and ground state.", "Ho is calculated as trivalent, with its 4f electrons held in the core, so their moment and levels are left out. Its PAW file is pslibrary's, regenerated with an added f projector that was set by agreement with VASP.", "The gap in r²SCAN is typically 20 to 30% too narrow, by our tests."], "caution": "Some of these results are doubtful; see the notes after them.", "values": {"electron_frohlich_coupling": 1.5, "electron_polaron_binding_meV": 91, "electron_polaron_mass_m_e": 0.72, "hole_frohlich_coupling": null, "hole_polaron_binding_meV": null, "hole_polaron_mass_m_e": null, "mean_longitudinal_polar_phonon_meV": 60}, "structure": {"cell": {"a": 3.633, "c": 6.25}, "sites": [["Ho", "2d", "1/3", "2/3", 0.2144], ["C", "1a", 0, 0, 0], ["F", "2d", "1/3", "2/3", 0.6125]], "relaxed_in": "r²SCAN", "starting_structure": "a calculated one from the Materials Project"}, "ground_state": {"method": "r²SCAN", "program": "our DFT code", "energy_above_hull_meV_per_atom": 0, "magnetic_order_without_4f_moments": "none"}, "notes_on_the_results": {"notes": ["ε∞ is 6.15 and ε₀ is 26.1, and 1/ε∞ − 1/ε₀, as a mean over directions, is 0.127. The longitudinal polar modes that screen most lie between 37 and 73 meV.", "Electrons, at M: the conductivity mass is 0.53, and α uses ⟨√m⟩² = 0.59. Summed over the polar modes, α is 1.50, and with a mean phonon of 60 meV the length √(ħ/2mω) is 10.3 Å. The polaron is bound by 91.4 meV, and its mass is 0.72. With the band's anisotropy, the coupling is taken to add to the polaron's mass as α = 1.68 would in a round band. By direction and band, the masses run from about 0.29 to 1.4 or more, so one mass stands for them only roughly.", "Holes, at A: the conductivity mass is 3.4, and α uses ⟨√m⟩² = 3.4, over 2 bands. Summed over the polar modes, α is 3.82, and with a mean phonon of 59 meV the length √(ħ/2mω) is 4.4 Å. The polaron is bound by 236 meV, and its mass is 19. With the band's anisotropy, the coupling is taken to add to the polaron's mass as α = 5.65 would in a round band. The bands' mixing, which is left out, would make the polaron heavier. By direction and band, the masses run from about 0.65 to 210 or more, so one mass stands for them only roughly. The polaron's mass is unsure, since at so strong a coupling it rises steeply with any error in α, and the carrier may trap itself. None of these numbers for the holes counts as a value, since in some directions their band turns back short of the energy at which its mass is fitted, which can make the conductivity mass several times too light, and since in r²SCAN another valley at a point near k = (0.06, 0, 0.27), or a flat stretch of the band, lies within 0.05 eV of their edge, and the model leaves that out.", "With so narrow a calculated gap, ε∞ and a light band's mass can be far off, and the polarons' values with them."]}, "run_times": {"this_property": ["Our DFT code, r²SCAN DFPT Γ-point phonons, permittivity and Born charges with their ground state (5 atoms, 243 k-points, 400-point k-mesh for the field's response in a reduced basis, 2,048-point k-mesh for the sum of the electric susceptibility): 2.5 min on 4 vCPUs (AMD EPYC).", "Our DFT code, r²SCAN single point with band energies, 2 runs (5 atoms, 196 k-points): 6 s (bands at 56 k-points) and 7 s (bands at 98 k-points) on 4 vCPUs (AMD EPYC).", "Together these used 11 vCPU-minutes."]}}